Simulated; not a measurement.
{"formula": "Sr2CrSnO6", "space_group": "C2/m", "property": "band gap", "method": {"name": "HSE06, without phonons or spin–orbit coupling, but for the values that name the coupling", "program": "dft", "known_error": "In our tests on 44 magnetic insulators of 3d metals, HSE06 missed the measured gap, mostly an edge of absorption, by 0.7 eV on average, and was usually too wide."}, "notes": ["HSE06 can hold up moments and open a false gap in a compound that is really a metal, as many with one d electron or a mixed valence are.", "That is with the moments along c, and is only an estimate, since a magnet's band edges may be other states in the two methods.", "Coordinates of k are in the reciprocal axes of the conventional cell.", "The remaining notes are on the crystal's structure and ground state.", "r²SCAN+U can choose the wrong magnetic order, or give one to a crystal that really has none.", "With a U, an order of the d orbitals can distort a crystal far more than it really does."], "values": {"band_gap_eV": 2.06, "gap_type": "direct", "valence_top_at": "zone-boundary point k = (1, 0, 0)", "conduction_bottom_at": "zone-boundary point k = (1, 0, 0)", "least_direct_gap_eV": 2.06, "band_gap_with_spin_orbit_eV": 2.06, "sizes_of_the_largest_moments_within_atomic_spheres_μB": {"Cr": 1.69}}, "structure": {"cell": {"a": 9.666, "b": 5.528, "c": 5.58, "beta": 124.83}, "sites": [["Sr", "4i", 0.2509, 0, 0.7535], ["Cr", "2a", 0, 0, 0], ["Sn", "2d", 0, 0.5, 0.5], ["O", "4i", 0.2466, 0, 0.298], ["O", "8j", 0.0268, 0.241, 0.7879]], "relaxed_in": "r²SCAN+U (U = 1 eV on Cr)", "starting_structure": "a calculated one from the Alexandria database"}, "ground_state": {"method": "r²SCAN+U", "program": "dft", "energy_above_hull_meV_per_atom": 51, "band_gap_eV": 0.38, "band_gap_with_spin_orbit_eV": 0.38, "magnetic_order": "ferromagnetic"}, "notes_on_the_results": {"notes": ["Both edges belong to the majority spin.", "Spin–orbit coupling doesn't change the gap in r²SCAN+U on this structure, and so is taken not to change HSE06's.", "The remaining notes are on the crystal's structure and ground state.", "The crystal's relaxation began in space group Fm-3m with 10 atoms in the primitive cell, and didn't keep that symmetry."]}, "run_times": {"this_property": ["HSE06 single point with band energies (10 atoms, 60 k-points, bands at 4 k-points, spin-polarised): 47 s on 16 vCPUs (AMD EPYC)."]}}